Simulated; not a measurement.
{"formula": "MgTe", "space_group": "P4_2/mnm", "property": "dielectric response", "method": {"name": "r²SCAN perturbation theory for the field, and r²SCAN+rVV10 finite displacements for the vibrations, at 0 K", "program": "dft", "known_error": "In our tests against measurements, in r²SCAN, electronic permittivities of main-group and closed-shell compounds were typically 4% too high (65 crystals), and static ones under 20 were 4% off (85, mostly measured at room temperature)."}, "notes": ["The indices and the reflectance, at normal incidence, hold well below the gap and above the vibrations, and the polarisability is by Clausius and Mossotti's relation.", "Tensors have x along a and y in the plane of a and b, and a Born tensor is that of the atom at its site's listed position, with a row for each direction of the field.", "The listed frequencies are harmonic, at Γ and transverse, with each degenerate set given once. Stability away from Γ wasn't calculated.", "The values leave out spin–orbit coupling.", "The remaining notes are on the crystal's structure and ground state.", "The gap in r²SCAN+rVV10 is typically 20 to 30% too narrow, by our tests.", "With spin–orbit coupling a gap in r²SCAN+rVV10 is usually too narrow, so it needn't be nearer the real one than the gap without."], "caution": "Some of these results are doubtful; see the notes after them.", "structure": {"cell": {"a": 7.739, "c": 4.643}, "sites": [["Mg", "4f", 0.1694, 0.1694, 0], ["Te", "4g", 0.1925, 0.8075, 0]], "relaxed_in": "r²SCAN+rVV10", "starting_structure": "a calculated one from the Alexandria database"}, "values": {"static_permittivity": 7.02, "electronic_permittivity": 4.76, "ionic_permittivity": 2.26, "refractive_index": 2.18, "principal_refractive_indices": [2.182, 2.182, 2.182], "birefringence": 0.0, "reflectance_below_the_gap": 0.138, "electronic_polarisability_Å3_per_formula_unit": 9.23, "static_permittivity_tensor": [[7.22, 0, 0], [0, 7.22, 0], [0, 0, 6.62]], "electronic_permittivity_tensor": [[4.76, 0, 0], [0, 4.76, 0], [0, 0, 4.76]], "born_charges_e": [{"site": "Mg", "mean": 1.9, "tensor": [[1.9, 0.24, 0], [0.24, 1.9, 0], [0, 0, 1.92]]}, {"site": "Te", "mean": -1.9, "tensor": [[-1.9, 0.36, 0], [0.36, -1.9, 0], [0, 0, -1.92]]}], "infrared_active_frequencies_cm-1": [95, 229, 261, 261], "permittivity_that_each_adds": [0.08, 1.4, 0.15, 0.62], "other_optical_frequencies_cm-1": [9, 38, 60, 67, 78, 138, 197, 198, 246, 252, 260, 279], "highest_polar_longitudinal_frequency_cm-1": 308}, "measured": ["Measured on MgTe (β, wurtzite, P63mc): static permittivity 6.1.", "Measured on MgTe (phase not stated): zone-centre LO phonon 292 cm⁻¹ (300 K, Raman spectroscopy)."], "ground_state": {"method": "r²SCAN+rVV10", "program": "dft", "energy_above_hull_meV_per_atom": 38, "magnetic_order": "none"}, "notes_on_the_results": {"notes": ["Of the 2.26 that the ions add to the mean permittivity, 1.40 comes from the vibration at 229 cm⁻¹ (kinetic energy 80% Mg and 20% Te) and 0.62 from that at 261 cm⁻¹ (84% Mg and 16% Te). The polar vibrations' mean frequency, weighted by what each adds and taken over inverse squares, is 239 cm⁻¹. That leaves out those under 229 cm⁻¹, which together add only 0.08.", "The lowest optical vibration's kinetic energy is 88% Te and 12% Mg, and the highest one's 100% Mg.", "The lowest frequency is too near zero to tell whether the crystal would distort, since for such a vibration a real one under 20 cm⁻¹ can't be told from an imaginary one.", "The structure's symmetry forbids piezoelectricity.", "The remaining notes are on the crystal's structure and ground state.", "The crystal lies 38 meV per atom above another structure of this formula, a measured one (COD 1538744) in space group P6_3mc."]}, "run_times": {"this_property": ["r²SCAN+rVV10 finite-difference Γ-point phonons with their ground state (8 atoms, 45 k-points): 18 s on 16 vCPUs (Intel Xeon).", "r²SCAN DFPT permittivity and Born charges with their ground state (8 atoms, 45 k-points, further k-points of its own for the field's response): 37 s on 4 vCPUs (AMD EPYC).", "Together these used 7.3 vCPU-minutes."]}}